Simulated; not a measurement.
{"material": "amorphous Hf₀.₈Ti₀.₂O₂ on GaN", "family": "amorphous insulators on GaN and silicon carbide", "design": {"channel": "GaN", "host": "Hf", "guest": "Ti", "share": 0.2, "nitrogen": 0}, "what": "one cell of amorphous Hf₀.₈Ti₀.₂O₂", "formula": "Hf28Ti7O70", "method": "Quenched from the melt with the learned potential PET-MAD, which also gave the vibrations, and relaxed with its cell in r²SCAN (our DFT code). The gap with vibrations is from one snapshot, so its difference from the gap at rest is noisy. A gap is at Γ. It passes over one filled level for every 20 anions, and up to as many empty ones that are spread over fewer than ten atoms. The optical permittivity is from r²SCAN in VASP.", "check_against_measurements": {"summary": "Barriers for holes were compared with 18 photoemission values from three groups, mostly of simple oxides on GaN. A change of insulator within one group's values was 0.63 eV off, against 1.03 eV for predicting no change, but among the metal oxides alone it was hardly better than predicting no change. Barriers for electrons failed the same check (1.6 eV off, no better than no change), and oxynitrides, the interface's own dipole and the other properties are unchecked.", "properties": {"barrier for holes": {"bar": "missed, with an error in a change of 0.63 eV, where 0.5 was allowed and predicting no change gives 1.03", "least_change_taken_as_resolved": "0.65 eV"}}, "failed": {"barrier for electrons": "an error in a change of 1.63 eV, against a bar of 0.50 and 1.60 for predicting no change"}}, "known_limit": "Against 12 measured cases on GaN and SiC, ten of this method's conduction edges were within about 0.8 eV, as often high as low. MgO's was about 3 eV too low, and that of an oxide of Al and Ti 1.5 eV too high. So a change in the barrier for electrons between insulators was no better than predicting none.", "caveats": ["By our own rule, a cell is partly crystallised if its cations' strongest Bragg peak is over half a perfect crystal's. Glassy ones have 0.15 to 0.4 of it, and some lie between.", "The hybrid's gaps of these glasses can miss those of real films by about 2 eV either way. Silica's is 9.9 eV against a measured 8.9 (Afanas'ev and Stesmans, 2000), and MgO's barriers on GaN are 2.3 eV for holes and 0.1 for electrons, against a measured 1.2 and 2.8 (Supardan and colleagues, 2019)."], "quench_ps": 13.8, "partly_crystallised": false, "density_g_cm3": 7.662, "optical_permittivity_zz": 4.049, "gap_ev": {"r2scan": 3.892, "hse06": 5.156, "dielectric_dependent_pbe0": 5.9, "dielectric_dependent_pbe0_with_vibrations": 5.68}, "cations": {"Hf": {"anions_around": 6.25, "median_bond_angstrom": 2.096}, "Ti": {"anions_around": 5.286, "median_bond_angstrom": 1.924}}, "largest_force_left_ev_angstrom": 0.043, "structure_from_learned_potential": {"lattice_angstrom": [[11.218, 0.0, 0.0], [0.0, 11.218, 0.0], [0.0, 0.0, 11.218]], "sites_fractional": [["Hf", 0.7045, 0.0194, 0.1703], ["O", 0.068, 0.9563, 0.1316], ["O", 0.1735, 0.9518, 0.8289], ["Hf", 0.226, 0.0118, 0.4901], ["O", 0.5346, 0.537, 0.9803], ["O", 0.31, 0.1369, 0.1733], ["O", 0.3937, 0.0408, 0.4184], ["O", 0.3627, 0.8632, 0.9066], ["O", 0.91, 0.1856, 0.9626], ["O", 0.0818, 0.3857, 0.9328], ["O", 0.6984, 0.1874, 0.8075], ["O", 0.4358, 0.8345, 0.5888], ["O", 0.6646, 0.3365, 0.5503], ["O", 0.6953, 0.6848, 0.8056], ["Ti", 0.949, 0.1182, 0.587], ["Hf", 0.0955, 0.8826, 0.9715], ["Ti", 0.4494, 0.1694, 0.0848], ["O", 0.1026, 0.0851, 0.5877], ["Hf", 0.6311, 0.6582, 0.0812], ["Hf", 0.6177, 0.2075, 0.4136], ["O", 0.3476, 0.3049, 0.0136], ["Hf", 0.5578, 0.1111, 0.7363], ["Hf", 0.5371, 0.9327, 0.4634], ["O", 0.5278, 0.5809, 0.2183], ["O", 0.6469, 0.0357, 0.3495], ["O", 0.1967, 0.1603, 0.3853], ["O", 0.5776, 0.9342, 0.7903], ["Hf", 0.2027, 0.3878, 0.0864], ["O", 0.5879, 0.0907, 0.5632], ["O", 0.7861, 0.4034, 0.894], ["O", 0.906, 0.7816, 0.7168], ["O", 0.0867, 0.2773, 0.1725], ["Hf", 0.0613, 0.6822, 0.7426], ["Hf", 0.2277, 0.4227, 0.7438], ["O", 0.337, 0.4379, 0.6153], ["Ti", 0.4774, 0.4023, 0.9132], ["O", 0.7101, 0.0612, 0.9874], ["O", 0.0077, 0.7259, 0.2329], ["O", 0.4313, 0.697, 0.7836], ["Hf", 0.9035, 0.2816, 0.2503], ["Hf", 0.2998, 0.8363, 0.7291], ["O", 0.1529, 0.1333, 0.964], ["Hf", 0.8358, 0.7562, 0.9008], ["Hf", 0.2839, 0.1099, 0.821], ["Hf", 0.9682, 0.9028, 0.3072], ["Ti", 0.6075, 0.6301, 0.3621], ["O", 0.854, 0.3795, 0.1049], ["Hf", 0.7426, 0.2575, 0.9991], ["O", 0.3218, 0.0152, 0.6705], ["O", 0.7682, 0.1837, 0.1664], ["Ti", 0.8172, 0.3947, 0.4897], ["Hf", 0.3658, 0.5372, 0.283], ["Hf", 0.508, 0.4332, 0.5837], ["Hf", 0.3509, 0.6724, 0.9526], ["O", 0.8284, 0.0138, 0.6689], ["O", 0.5632, 0.4198, 0.7714], ["O", 0.9651, 0.1112, 0.2801], ["O", 0.1011, 0.5229, 0.6874], ["O", 0.729, 0.6639, 0.2371], ["O", 0.4308, 0.0833, 0.9358], ["O", 0.8242, 0.9034, 0.2098], ["O", 0.9159, 0.9237, 0.9187], ["O", 0.8458, 0.4721, 0.6255], ["O", 0.9622, 0.1667, 0.7533], ["O", 0.6049, 0.5861, 0.6204], ["O", 0.902, 0.5814, 0.8224], ["O", 0.9298, 0.4461, 0.3498], ["O", 0.75, 0.3042, 0.349], ["Hf", 0.8786, 0.6177, 0.3201], ["O", 0.9218, 0.9841, 0.4691], ["O", 0.2127, 0.7641, 0.0631], ["O", 0.3291, 0.4874, 0.8769], ["O", 0.1817, 0.2506, 0.766], ["O", 0.2125, 0.7015, 0.8339], ["O", 0.6716, 0.8443, 0.5651], ["O", 0.9104, 0.2544, 0.5103], ["O", 0.4773, 0.5359, 0.4289], ["O", 0.7432, 0.5569, 0.4297], ["O", 0.1562, 0.7957, 0.6305], ["O", 0.5261, 0.0111, 0.1234], ["O", 0.5159, 0.2155, 0.2464], ["O", 0.2953, 0.5523, 0.1055], ["O", 0.2959, 0.3762, 0.2615], ["Hf", 0.3573, 0.2195, 0.337], ["Hf", 0.9269, 0.4967, 0.9841], ["O", 0.6862, 0.8197, 0.0045], ["O", 0.9017, 0.7596, 0.428], ["O", 0.1448, 0.9422, 0.349], ["O", 0.4234, 0.2223, 0.7584], ["Hf", 0.5683, 0.7481, 0.6882], ["O", 0.0662, 0.5263, 0.1121], ["Hf", 0.845, 0.8592, 0.5718], ["Hf", 0.131, 0.1015, 0.2154], ["Ti", 0.1481, 0.6617, 0.1712], ["Hf", 0.5223, 0.9143, 0.968], ["O", 0.8071, 0.6234, 0.0279], ["O", 0.4614, 0.2904, 0.4628], ["O", 0.2338, 0.6469, 0.309], ["O", 0.556, 0.7805, 0.3693], ["Hf", 0.8341, 0.0647, 0.8429], ["O", 0.4791, 0.7543, 0.0566], ["O", 0.5643, 0.286, 0.01], ["Ti", 0.0516, 0.2265, 0.8846], ["Hf", 0.7366, 0.5114, 0.755], ["O", 0.0143, 0.7249, 0.9342]]}, "structure_after_r2scan": {"lattice_angstrom": [[11.047, -0.278, 0.133], [-0.278, 10.996, 0.476], [0.133, 0.476, 11.543]], "sites_fractional": [["Hf", 0.6934, 0.0219, 0.1788], ["O", 0.042, 0.9528, 0.1185], ["O", 0.192, 0.956, 0.8173], ["Hf", 0.1756, 0.9742, 0.4809], ["O", 0.5338, 0.5595, 0.0013], ["O", 0.3017, 0.1202, 0.1801], ["O", 0.3602, 0.0113, 0.4298], ["O", 0.3822, 0.8701, 0.9033], ["O", 0.9069, 0.1892, 0.9533], ["O", 0.0851, 0.3977, 0.9298], ["O", 0.7077, 0.218, 0.7976], ["O", 0.4261, 0.8064, 0.5926], ["O", 0.6485, 0.2933, 0.5618], ["O", 0.7025, 0.6764, 0.7726], ["Ti", 0.9845, 0.123, 0.5982], ["Hf", 0.0854, 0.9039, 0.9594], ["Ti", 0.4436, 0.1674, 0.092], ["O", 0.1462, 0.0981, 0.5972], ["Hf", 0.6375, 0.6718, 0.0899], ["Hf", 0.6004, 0.194, 0.4072], ["O", 0.347, 0.3045, 0.0315], ["Hf", 0.5746, 0.1333, 0.7009], ["Hf", 0.5175, 0.9138, 0.4649], ["O", 0.5183, 0.5832, 0.2277], ["O", 0.6305, 0.0231, 0.3454], ["O", 0.1648, 0.1427, 0.3667], ["O", 0.6319, 0.9873, 0.8019], ["Hf", 0.2076, 0.4053, 0.0807], ["O", 0.5814, 0.0652, 0.5455], ["O", 0.7967, 0.4132, 0.9039], ["O", 0.9145, 0.7981, 0.6995], ["O", 0.0824, 0.275, 0.1595], ["Hf", 0.0681, 0.7009, 0.7348], ["Hf", 0.2258, 0.4663, 0.7706], ["O", 0.3533, 0.4849, 0.6547], ["Ti", 0.4811, 0.4177, 0.9462], ["O", 0.7053, 0.0675, 0.9952], ["O", 0.9949, 0.7196, 0.2291], ["O", 0.4522, 0.7051, 0.8018], ["Hf", 0.9044, 0.2797, 0.2489], ["Hf", 0.3245, 0.8461, 0.7354], ["O", 0.1475, 0.1146, 0.9541], ["Hf", 0.8309, 0.7592, 0.8758], ["Hf", 0.3003, 0.122, 0.8113], ["Hf", 0.9502, 0.8932, 0.2873], ["Ti", 0.6001, 0.608, 0.3659], ["O", 0.8632, 0.3837, 0.105], ["Hf", 0.7478, 0.2613, 0.0036], ["O", 0.4015, 0.0208, 0.7111], ["O", 0.7604, 0.1905, 0.1718], ["Ti", 0.8138, 0.369, 0.4977], ["Hf", 0.3515, 0.5336, 0.2925], ["Hf", 0.4834, 0.3947, 0.5904], ["Hf", 0.3638, 0.6873, 0.9676], ["O", 0.8325, 0.0305, 0.656], ["O", 0.5665, 0.4256, 0.8158], ["O", 0.944, 0.0916, 0.2702], ["O", 0.1005, 0.5445, 0.6799], ["O", 0.7325, 0.6433, 0.2416], ["O", 0.4273, 0.1059, 0.9361], ["O", 0.7948, 0.8861, 0.2024], ["O", 0.9122, 0.9319, 0.8971], ["O", 0.8425, 0.44, 0.628], ["O", 0.9793, 0.1674, 0.7549], ["O", 0.6039, 0.5392, 0.6198], ["O", 0.9075, 0.589, 0.8097], ["O", 0.9298, 0.4384, 0.3486], ["O", 0.7566, 0.2774, 0.3645], ["Hf", 0.8741, 0.6095, 0.3351], ["O", 0.9777, 0.9821, 0.4888], ["O", 0.205, 0.7783, 0.0507], ["O", 0.3221, 0.4976, 0.9175], ["O", 0.2038, 0.2802, 0.7808], ["O", 0.2247, 0.6899, 0.8203], ["O", 0.6616, 0.8372, 0.5711], ["O", 0.9324, 0.2522, 0.5138], ["O", 0.462, 0.5119, 0.4333], ["O", 0.7334, 0.5252, 0.4348], ["O", 0.1734, 0.8311, 0.6179], ["O", 0.5195, 0.0111, 0.1217], ["O", 0.5018, 0.2069, 0.2529], ["O", 0.2977, 0.5696, 0.1197], ["O", 0.2863, 0.3695, 0.2607], ["Hf", 0.3347, 0.2011, 0.3394], ["Hf", 0.9343, 0.5137, 0.9805], ["O", 0.6861, 0.8178, 0.9705], ["O", 0.8816, 0.7671, 0.426], ["O", 0.1291, 0.9247, 0.3204], ["O", 0.4377, 0.2473, 0.7123], ["Hf", 0.5602, 0.6992, 0.6677], ["O", 0.0715, 0.537, 0.1035], ["Hf", 0.8401, 0.8762, 0.5679], ["Hf", 0.1195, 0.094, 0.1999], ["Ti", 0.1449, 0.6713, 0.1703], ["Hf", 0.5398, 0.937, 0.9619], ["O", 0.8055, 0.6304, 0.0169], ["O", 0.4384, 0.2714, 0.4617], ["O", 0.2211, 0.6457, 0.3096], ["O", 0.5556, 0.7579, 0.3873], ["Hf", 0.8133, 0.0756, 0.8324], ["O", 0.4873, 0.7726, 0.0694], ["O", 0.5691, 0.2925, 0.0311], ["Ti", 0.0571, 0.2298, 0.8826], ["Hf", 0.7434, 0.4961, 0.7546], ["O", 0.0156, 0.7355, 0.9148]]}, "run_times": ["r²SCAN and HSE06 on the channel's crystal in our DFT code (4 atoms): 11 s on 16 vCPUs (Intel Xeon).", "melt, quench and vibrations of the glass with PET-MAD, 6 runs (105 atoms): 1,038 to 2,885 s each on 4 vCPUs (AMD EPYC, Intel Xeon).", "r²SCAN relaxation of the glass in our DFT code, 6 runs (105 atoms): 262 to 854 s each on 16 vCPUs (AMD EPYC, Intel Xeon).", "levels of the glass in our DFT code, once with HSE06 and twice with dielectric-dependent PBE0, 6 runs (105 atoms): 416 to 771 s each on 16 vCPUs (AMD EPYC, Intel Xeon).", "melt and quench of the insulator on the channel with PET-MAD, 10 runs (282 atoms): 707 to 2,225 s each on 16 vCPUs (AMD EPYC, Intel Xeon).", "r²SCAN relaxation of the stack in our DFT code, 10 runs (372 atoms): 356 to 1,303 s each on 16 vCPUs (AMD EPYC, Intel Xeon)."]}